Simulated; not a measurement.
{"formula": "Be2C", "space_group": "Fm-3m", "property": "the elastic constants, and the bulk, shear and Young's moduli", "method": {"name": "small strains, starting from the crystal as relaxed in revTPSS", "program": "VASP 6.6.1", "run_in": "revTPSS", "as_run": ["VASP strained the relaxed crystal, in revTPSS."], "in_general": "The cell is strained slightly along each independent direction, its atoms are relaxed, and the elastic constants are read from the stresses, in the ground state's own method and magnetic order. The moduli are Hill's means for a dense polycrystal at 0 K. They say how a perfect crystal gives at first, and nothing of when it yields or breaks. Our DFT code, VASP or ABINIT gives the forces and stresses, and our own scripts fit the constants to them. Outside our DFT code they also relax the atoms, and they correct VASP's stress for its cutoff."}, "notes": ["VASP strained the relaxed crystal, in revTPSS."], "structure": {"cell": {"a": 4.327}, "sites": [["Be", "8c", 0.25, 0.25, 0.25], ["C", "4a", 0, 0, 0]], "relaxed_in": "revTPSS", "starting_structure": "a measured one from the Crystallography Open Database"}, "values": {"bulk_modulus_in_GPa": 200, "shear_modulus_in_GPa": 231, "Young's_modulus_in_GPa": 500}, "notes_on_the_results": {"notes": ["Elastic constants in GPa (atoms relaxed under strains of about 1%): C₁₁ = 566, C₁₂ = 16.8, C₄₄ = 206.", "A polycrystal, by Hill's mean: bulk modulus 200 GPa, shear modulus 231 GPa, Young's modulus 500 GPa, Poisson's ratio 0.08."]}, "run_times": {"this_calculation": ["The learned potential PET-OMat, finite-difference Hessian to precondition DFT's relaxation, 2 runs (3 atoms): 10 to 11 s each on 4 vCPUs (AMD EPYC).", "VASP, revTPSS relaxation in a fixed cell for the elastic constants, 2 runs (3 atoms, 14×14×14 k-mesh, 2 steps): 34 to 62 s each on 4 vCPUs (AMD EPYC).", "Together these used 7.8 vCPU-minutes."]}}